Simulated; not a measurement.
{"step": "B2* → 2 B*", "face": "tetragonal MoSi₂(112)", "about": "Part of a survey of atoms and small clusters of C, B, Si and P, some with N or O, which a precursor or co-reactant might leave in the thermal atomic layer deposition of MoSi2 on itself. The slab was cut from the crystal at rev-vdW-DF2's lattice (a = 3.215, c = 7.867 Å), and is 8.3 Å thick, with its lowest 57% of atoms held and Si outermost. In rev-vdW-DF2 it had the lowest surface energy of 19 endings of 9 low-index faces that aren't polar, each in its smallest cell, at chemical potentials midway between those of the film's equilibria with its two neighbouring solids. In rev-vdW-DF2's tests of this slab with Cl, CO and an adatom, a finer k-mesh than the energies' moved an energy of adsorption by up to 0.02 eV (1.8%), a wider cell (where the site was the same) by 0.03 eV (2.3%), and more held layers by 0.09 eV (7.4%), where the percentages are of those energies' mean size. Its outer atoms shift off their symmetric places, in patterns that lie within 0.02 eV a cell of one another. The film is taken to be this form of the crystal, though it may grow in another, or be amorphous.", "method": "Plane-wave PAW DFT in our DFT code. rev-vdW-DF2 made the structures and vibrations, from starts that learned potentials proposed, and r²SCAN+rVV10, optB88-vdW and RPBE are single points on those structures. optB88-vdW is close kin to rev-vdW-DF2, so their agreement shows little, and RPBE has no dispersion, so it binds large fragments too weakly. A star marks what is adsorbed. Each fragment is alone in its cell on a clean face, where a film that grows is crowded and rough. Energies are electronic, with no zero-point energy unless they say so. The slab is Mo24Si60, with its lowest 48 atoms held, in a cell of 1.24 nm² by 22.5 Å, with a dipole correction. Its k-mesh is 2×2 shifted for structures and 3×3 for energies, which are extrapolated from a Gaussian smearing of 0.2 eV. Each energy had a search for lower electronic states. rev-vdW-DF2's also tested for a magnet, and the other methods have spin only where it found one. Wavenumbers are with the slab held still, so by the reduced mass the stretch of a bond to one of its atoms is too low, by up to about half where that atom is much the lighter. Reactants and products are each at their lowest found, and apart, from runs that aren't among those timed here. Atoms count as bonded within 1.22 times the sum of their covalent radii plus 0.1 Å, and hollows of different stacking aren't told apart.", "search": "The learned potential PET-MAD began 18 scans and 40 guesses with the bonds half made, and refined the lowest, which it also tried at 24 other places. Another learned potential climbed from 32 copies of the lowest tops. A second search began from a low pose of B2* that DFT had relaxed, and DFT also tried pulling that apart. DFT tried 3 of the lowest paths, and a lower one may exist. Moves between sites and conformers are taken to be faster than the step. One calculator jumped between all these structures, which is the likely cause of any warning on its trajectory's energy.", "known_errors": ["Against 15 barriers of small molecules on Ru, Rh, Ir and NiAl, derived from measurements (three are those of functionals that match molecular beams, one of them RPBE), the mean absolute error was 0.41 eV (46% of the mean size) in rev-vdW-DF2, 0.50 (55%) in r²SCAN+rVV10, 0.35 (39%) in optB88-vdW and 0.16 (18%) in RPBE. On average rev-vdW-DF2 put the 7 from the gas 0.56 eV (77%) too low, the 5 splittings on the surface 0.29 eV (31%) too low and the 3 recombinations 0.28 eV (22%) too high. In rev-vdW-DF2, 29 differences between them of over 0.2 eV (0.87 on average) were 58% off, and 86% had the right sign. So rev-vdW-DF2 missed our pass mark (0.2 eV and 25%, with differences under 50% off and 85% right in sign). RPBE met it. Trends between faces are barely tested. No measured case had a halogen, a precursor or a large ligand, or was on Mo or a silicide.", "No measured case had B, Si, P, a bare cluster or a C–C scission, and the error in an energy of formation grows with each atom.", "A random 162 steps were searched again on PET-MAD alone, about three times as hard and from another seed. In rev-vdW-DF2 its top was over 0.1 eV lower (about 14% of a typical barrier) in 24, and that much higher in 11. Only 10 of the lower ones were converged saddles that lead to the products, and those were at most 0.5 eV lower.", "As a test of the program alone, VASP made r²SCAN+rVV10 single points on the same structures for 1099 steps of smaller fragments without spin. Its barriers differed from our DFT code's by a mean 0.004 eV (0.6% of their mean size), and by at most 0.03."], "outcome": "On the lowest proposed path DFT couldn't converge this step's saddle, so the barrier is only an estimate, which may be too high or too low. The top is no stationary point: DFT relaxed it with its reacting coordinates held where PET-MAD's path was highest, and with springs on any other bond within the adsorbate that was about to part. ", "reaction_energy_eV": {"rev-vdW-DF2": -0.13, "r²SCAN+rVV10": 0.0, "optB88-vdW": -0.11, "RPBE": 0.0, "range": "0.13 eV, of values near zero (0.13 eV without RPBE)", "signs": "too near zero to tell"}, "in_rev-vdW-DF2": {"apart": {"B2*": "B to 1 Mo and 1 Si; B to 1 Mo and 2 Si", "B*": "B to 3 Mo and 4 Si"}, "at_the_top": {"bonds_to_the_slab_Å": {"B1–Si(s)": [2.05, 2.14, 2.16, 2.32], "B1–Mo(s)": [2.35, 2.47], "B2–Si(s)": [1.98, 2.04, 2.17, 2.31], "B2–Mo(s)": [2.36]}, "bader_charge_e": -2.33, "bader_charges_e": {"B1": -0.95, "B2": -1.38}, "work_function_eV": {"clean": 4.58, "with_it": 4.7}, "d_band_centre_of_the_bonded_atoms_when_clean_eV": -0.28, "largest_move_of_a_slab_atom_Å": 1.33, "wavenumbers_cm-1": "240 328 407 427 488 634", "structure_Å": "B1 0.00 0.00 -0.39; B2 2.34 -0.90 -0.01; Si(s) 0.32 -0.48 -2.47; Si(s) -0.52 1.92 -1.58; Mo(s) 1.92 1.12 -1.16; Mo(s) -1.22 -2.02 -1.13; Si(s) -2.11 0.31 -0.47; Si(s) 0.71 -1.08 1.21; Si(s) 2.78 -1.36 -1.89; Si(s) 1.20 -2.86 -0.47; Si(s) 4.20 0.17 -0.29"}}, "doubts": ["Some of these results are doubtful; see the notes after them."], "notes_on_the_results": {"doubts": ["B* moves an atom of the slab by 1.0 Å, so it doesn't simply lie on the face as that was cut.", "B* has an atom of B sunk below the slab's outer ones, and lies 0.69 eV in rev-vdW-DF2 under its lowest pose without that. Sites under a face weren't sought, so another face's or fragment's may have been missed.", "The top moves an atom of the slab by 1.33 Å, so it doesn't simply lie on the face as that was cut."]}, "run_times": ["a search for a fragment's poses with the learned potential PET-MAD (86 atoms): 182 s on 16 vCPUs (AMD EPYC).", "a search for a step's saddles with the learned potential PET-MAD, 2 runs (86 atoms): 440 to 651 s each on 16 vCPUs (AMD EPYC, Intel Xeon).", "rev-vdW-DF2 search for a saddle and its ends in our DFT code, with the learned potential PET-MAD choosing the steps, 4 runs (86 atoms): 499 to 1,030 s each on 16 vCPUs (AMD EPYC, Intel Xeon).", "rev-vdW-DF2 relaxation of a slab in our DFT code (84 atoms): 23 s on 16 vCPUs (AMD EPYC).", "rev-vdW-DF2 single point on a slab in our DFT code, with a search for lower electronic states, 3 runs (84 to 86 atoms): 14 to 387 s each on 16 vCPUs (AMD EPYC, Intel Xeon).", "r²SCAN+rVV10 single point on a slab in our DFT code, with a search for lower electronic states, 2 runs (84 to 86 atoms): 67 to 263 s each on 16 vCPUs (AMD EPYC, Intel Xeon).", "optB88-vdW single point on a slab in our DFT code, with a search for lower electronic states, 2 runs (84 to 86 atoms): 36 to 38 s each on 16 vCPUs (AMD EPYC).", "RPBE single point on a slab in our DFT code, with a search for lower electronic states, 2 runs (84 to 86 atoms): 15 to 28 s each on 16 vCPUs (AMD EPYC).", "searches for saddles and their ends with a learned potential, and not DFT (86 atoms): 22 s on one shared H100.", "rev-vdW-DF2 force constants of an adsorbate by finite differences in our DFT code (86 atoms): 116 s on 16 vCPUs (AMD EPYC)."]}